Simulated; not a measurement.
{"formula": "InTeCl", "space_group": "P2_1/c", "property": "band gap", "method": {"name": "HSE06, without phonons or spin–orbit coupling, but for the values that name the coupling", "program": "dft", "known_error": "In our tests on 150 semiconductors to which it gave 1 to 4 eV, HSE06 missed the measured gap by 0.3 eV on average, and was up to about 1 eV too narrow in ionic ones."}, "notes": ["The change that spin–orbit coupling makes to the gap is from HSE06 made self-consistent with it.", "HSE06's band edges weren't searched for again with the coupling, so its gap with that may really be narrower.", "In our tests on 16 gaps under 4 eV, HSE06 with the coupling was 0.2 eV narrower than measured on average, and it can be 1 eV narrower in an ionic crystal."], "caution": "The crystal's structure or ground state is in some doubt; see the notes after the results.", "values": {"band_gap_eV": 2.53, "gap_type": "direct", "valence_top_at": "Γ", "conduction_bottom_at": "Γ", "least_direct_gap_eV": 2.53, "band_gap_with_spin_orbit_eV": 2.37, "least_direct_gap_with_spin_orbit_eV": 2.37}, "structure": {"cell": {"a": 7.413, "b": 14.213, "c": 7.059, "beta": 93.99}, "sites": [["In", "4e", 0.1777, 0.1889, 0.3678], ["In", "4e", 0.2066, 0.0246, 0.8727], ["Te", "4e", 0.1599, -0.0017, 0.2658], ["Te", "4e", 0.3988, 0.1725, 0.7264], ["Cl", "4e", 0.0662, 0.7341, 0.475], ["Cl", "4e", 0.3896, 0.6025, 0.2665]], "relaxed_in": "r²SCAN+rVV10", "starting_structure": "a calculated one from the Materials Project"}, "ground_state": {"method": "r²SCAN+rVV10", "program": "dft", "energy_above_hull_meV_per_atom": 1, "band_gap_eV": 2.13, "band_gap_with_spin_orbit_eV": 1.99, "magnetic_order": "none"}, "notes_on_the_results": {"notes": ["The remaining notes are on the crystal's structure and ground state.", "The ground state's band edges weren't searched for again with spin–orbit coupling, so its gap with that may be too wide."]}, "run_times": {"this_property": ["HSE06 single point with band energies (24 atoms, 12 k-points, bands at 8 k-points): 61 s on 32 vCPUs (AMD EPYC).", "HSE06 single point with band energies (24 atoms, 6 k-points, bands at 1 k-point): 39 s on 16 vCPUs (Intel Xeon).", "HSE06+SOC single point with band energies (24 atoms, 6 k-points, bands at 1 k-point): 84 s on 32 vCPUs (AMD EPYC).", "Together these used 88 vCPU-minutes."]}}